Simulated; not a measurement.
{"formula": "KNbO3", "space_group": "Amm2", "property": "dielectric response", "method": {"name": "r²SCAN perturbation theory, at 0 K", "program": "dft", "known_error": "In our tests against measurements, in r²SCAN, electronic permittivities under 5, in transition metals' compounds, were typically 10% off (4 crystals)."}, "notes": ["The indices and the reflectance, at normal incidence, hold well below the gap and above the vibrations, and the polarisability is by Clausius and Mossotti's relation. A single permittivity is a mean over directions, and the single index and the reflectance follow from the mean electronic permittivity. The principal indices are listed lowest first, and the birefringence is their spread.", "Tensors have x along a and y in the plane of a and b, and a Born tensor is that of the atom at its site's listed position, with a row for each direction of the field. An element's sites are numbered in the structure's order.", "The listed frequencies are harmonic, at Γ and transverse, with each degenerate set given once, and a negative one is imaginary. Stability away from Γ wasn't calculated.", "The remaining notes are on the crystal's structure and ground state.", "The gap in r²SCAN is typically 20 to 30% too narrow, by our tests."], "caution": "Some of these results are doubtful; see the notes after them.", "values": {"static_permittivity": null, "electronic_permittivity": 4.89, "ionic_permittivity": null, "refractive_index": 2.21, "principal_refractive_indices": [2.124, 2.207, 2.302], "birefringence": 0.178, "reflectance_below_the_gap": 0.142, "electronic_polarisability_Å3_per_formula_unit": 8.78, "static_permittivity_tensor": null, "electronic_permittivity_tensor": [[5.3, 0, 0], [0, 4.87, 0], [0, 0, 4.51]], "born_charges_e": [{"site": "K", "mean": 1.15, "tensor": [[1.13, 0, 0], [0, 1.17, 0], [0, 0, 1.15]]}, {"site": "Nb", "mean": 7.75, "tensor": [[8.68, 0, 0], [0, 7.76, 0], [0, 0, 6.79]]}, {"site": "O1", "mean": -3.21, "tensor": [[-6.68, 0, 0], [0, -1.45, 0], [0, 0, -1.5]]}, {"site": "O2", "mean": -2.84, "tensor": [[-1.56, 0, 0], [0, -3.74, 2.17], [0, 1.97, -3.22]]}], "infrared_active_frequencies_cm-1": [-40, 184, 187, 188, 256, 271, 291, 294, 497, 535, 603], "permittivity_that_each_adds": null, "other_optical_frequencies_cm-1": [277], "highest_polar_longitudinal_frequency_cm-1": 826}, "measured": ["The measured highest Raman-active phonon that isn't an LO mode is about 602 cm⁻¹, at room temperature, by Raman scattering, on a polycrystal (Zhang et al., Nanomaterials, 2021).", "The measured static permittivity is 985, along a, at 295 K (quoted by Liang et al., Applied Physics Letters, 2009). In this crystal's measurements the axes have been renamed where needed, so that they should be the calculated cell's. The papers may name them otherwise.", "The measured static permittivity is 45.1, along c, mechanically free, at room temperature, by impedance analysis, on a single-domain crystal (Budimir, thesis, 2006). In this crystal's measurements the axes have been renamed where needed, so that they should be the calculated cell's. The papers may name them otherwise.", "Another published value of the static permittivity is 24, along c, at constant strain, on a single crystal (quoted by Collet and Destrade, arXiv:1304.6268, 2013). In this crystal's measurements the axes have been renamed where needed, so that they should be the calculated cell's. The papers may name them otherwise.", "The measured refractive index is 2.28, for light of 846 nm polarised along a, the higher of two indices (quoted by Ludlow et al., arXiv:physics/0102032, 2001). In this crystal's measurements the axes have been renamed where needed, so that they should be the calculated cell's. The papers may name them otherwise.", "The measured refractive index is 2.13, for light of 846 nm polarised along c, the lower of two indices (quoted by Ludlow et al., arXiv:physics/0102032, 2001). In this crystal's measurements the axes have been renamed where needed, so that they should be the calculated cell's. The papers may name them otherwise.", "A measured frequency includes anharmonicity, which a harmonic one leaves out, and a mode that the measurement doesn't see can lie higher.", "A static permittivity can change greatly with temperature where a phonon is soft.", "An index that is measured with visible or near-infrared light lies above its long-wavelength limit, and the more so the nearer the light is to the gap.", "Measured: electronic permittivity 4.69.", "Measured: highest zone-centre phonon 600 cm⁻¹ (orthorhombic perovskite, ceramic, 300 K, Raman).", "Measured: highest zone-centre phonon 601 cm⁻¹ (orthorhombic perovskite, ceramic, Raman).", "Measured: refractive index 2.2 (single crystal, at 633 nm).", "Measured: refractive index 2.33 (at 633 nm).", "Measured: refractive index 2.3.", "Measured: size of the birefringence 0.1789 (orthorhombic, single crystal, at 532 nm).", "Measured: size of the birefringence 0.1323 (orthorhombic, single crystal, at 1064 nm)."], "structure": {"cell": {"a": 3.966, "b": 5.716, "c": 5.742}, "sites": [["K", "2a", 0, 0, 0], ["Nb", "2b", 0.5, 0, 0.4854], ["O", "2a", 0, 0, 0.5226], ["O", "4e", 0.5, 0.2463, 0.2703]], "relaxed_in": "r²SCAN", "starting_structure": "a measured one from the Crystallography Open Database"}, "ground_state": {"method": "r²SCAN", "program": "dft", "energy_above_hull_meV_per_atom": 0, "magnetic_order": "none"}, "notes_on_the_results": {"notes": ["The static permittivity is too unsure to count as a result. A polar vibration, at 40i cm⁻¹, is too near zero to tell whether the crystal would distort, since for such a vibration a real frequency under 53 cm⁻¹ can't be told from an imaginary one. From the electrons and the real vibrations alone, the static permittivity would be 11.2 along a, 27.3 along b and 18.4 along c, with a mean of 19.0. That leaves out a polar vibration that came out imaginary or at zero, so a real crystal's value may be far higher for a field along that vibration's dipole.", "The lowest optical vibration's kinetic energy is 60% O and 39% Nb, and the highest one's 98% O.", "By site, the lowest vibration's kinetic energy is 39% Nb, 35% O2 and 25% O1."]}, "run_times": {"this_property": ["r²SCAN DFPT Γ-point phonons, permittivity and Born charges with their ground state (5 atoms, 128 k-points, further k-points of its own for the field's response): 42 s on 4 vCPUs (Intel Xeon Platinum 8259CL).", "r²SCAN DFPT Γ-point phonons with their ground state (5 atoms, 600 k-points): 29 s on 4 vCPUs (Intel Xeon 6975P-C).", "Together these used 4.7 vCPU-minutes."]}}